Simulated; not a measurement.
{"formula": "Ca3Fe2W2O12", "space_group": "R3m", "property": "refractive index and optical absorption", "method": {"name": "r²SCAN+U by independent particles, moved to HSE06's gap, without excitons, local fields, phonons or spin–orbit coupling", "program": "dft", "known_error": "We have no test on magnets, and in our tests on 54 other crystals with direct gaps over 1.2 eV, it missed the refractive index measured below the gap by 3% on average."}, "notes": ["In a magnet one shift for all transitions is crude, and those within an ion's own shell, which colour many such crystals, are missing. If p, d or f levels of W form a band edge, spin–orbit coupling mixes them, which can brighten a weak or forbidden transition, though not one that parity forbids, and can shrink the spread between polarisations.", "The onsets share the error of HSE06's gap. In our tests on 44 magnetic insulators of 3d metals, HSE06 missed the measured gap, mostly an edge of absorption, by 0.7 eV on average, and was usually too wide.", "The remaining notes are on the crystal's structure and ground state.", "In our tests on oxides, the gap in r²SCAN with a U missed measured ones by 0.5 eV on average, and was about as often too wide as too narrow.", "r²SCAN+U can choose the wrong magnetic order, or give one to a crystal that really has none."], "caution": "Some of these results are doubtful; see the notes after them.", "values": {"refractive_index_at_long_wavelengths": 2.19, "electronic_permittivity": 4.79, "refractive_index_at_589_nm": 2.29, "refractive_index_at_589_nm_by_polarisation": {"across c": 2.3, "along c": 2.26}, "birefringence_at_long_wavelengths": 0.038, "birefringence_at_589_nm": 0.049, "abbe_number": 15, "onset_of_direct_absorption_at_1_per_μm_eV": 3.05, "onset_above_band_gap_eV": 0.08, "onset_of_direct_absorption_at_10_per_μm_eV": 3.86, "direct_absorption_at_589_nm_per_μm": 0, "efficiency_of_an_ideal_solar_cell_0.5_μm_thick_by_direct_absorption_percent": 3.1}, "structure": {"cell": {"a": 5.48, "c": 27.002}, "sites": [["Ca", "3a", 0, 0, 0], ["Ca", "3a", 0, 0, 0.2501], ["Ca", "3a", 0, 0, 0.5013], ["Fe", "3a", 0, 0, 0.3835], ["Fe", "3a", 0, 0, 0.8781], ["W", "3a", 0, 0, 0.1293], ["W", "3a", 0, 0, 0.6346], ["O", "9b", 0.1665, 0.8335, 0.0943], ["O", "9b", 0.1658, 0.8342, 0.3388], ["O", "9b", 0.1654, 0.8346, 0.5935], ["O", "9b", 0.1773, 0.8227, 0.8444]], "relaxed_in": "r²SCAN+U (U = 2.5 eV on Fe and 3 eV on W)", "starting_structure": "a calculated one from the Materials Project"}, "ground_state": {"method": "r²SCAN+U", "program": "dft", "energy_above_hull_meV_per_atom": 119, "magnetic_order": "antiferromagnetic"}, "notes_on_the_results": {"notes": ["Every transition is moved up by 0.84 eV, which makes the least direct gap 3.04 eV, as in HSE06. The band gap in HSE06 is 2.96 eV, and without phonons nothing is absorbed between the two.", "The transition across r²SCAN+U's least direct gap is weak: its Kane energy 2|p|²/m is 0.19 eV, as a mean over polarisations (0.29 across c and 0.00 along c). The first transition at that point whose mean Kane energy is 1 eV or more lies 1.49 eV higher.", "Some polarisation reaches 1 per μm at 3.04 eV, and at 3.51 eV all of them do, a spread of 0.47 eV. By axis, it is first reached at 3.04 eV across c and 3.51 eV along c. In between, the strongest absorption falls back to 1.3 per μm, at 3.22 eV.", "Up to 10 eV, the mean ε₂, smoothed by 0.1 eV, has a peak of 6.6 at 5.7 eV.", "Sunlight (AM1.5G) offers 2.1 mA/cm² above the band gap of 2.96 eV, of which a film 500 nm thick on a mirror, with no reflection at its front, absorbs 1.3 by direct transitions. With only the radiative loss of a perfect absorber with that gap, a film's efficiency would be 3.1%.", "The order of its spins splits polarisations that the given structure makes alike, so the spread of the onsets is unsure, and the birefringence may owe something to that order.", "The remaining notes are on the crystal's structure and ground state.", "Another structure of this formula, one from the Materials Project in space group Pm, lies 50 meV per atom below the crystal."]}, "run_times": {"this_property": ["HSE06 single point with band energies (38 atoms, 16 k-points, bands at 4 k-points, spin-polarised): 3.0 min on 16 vCPUs (AMD EPYC).", "r²SCAN+U single point with independent-particle optics (38 atoms, 100 k-points, 337 bands, k·p interpolation between the k-points, spin-polarised): 4.8 min on 16 vCPUs (AMD EPYC).", "r²SCAN+U single point with independent-particle optics (38 atoms, 100 k-points, 1 k-point for the optics, 122 empty bands, spin-polarised): 1.8 min on 16 vCPUs (AMD EPYC).", "Together these used 2.6 vCPU-hours."]}}